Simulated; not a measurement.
{"formula": "Zr2CoAs", "space_group": "P2_1/m", "property": "magnetic ground state among collinear orders", "method": {"name": "r²SCAN", "program": "dft", "known_error": "On metals of V to Ni other than oxides and halides in our tests, it told rightly whether a magnet has a net moment or is an antiferromagnet in 82 of 96, made strong magnets' net moments 14% too large on average, and gave moments to 13 of 22 that have no magnetic order. Its competing phases and elements may have used any of our builds. Put on one zero, their energies agreed within 0.13 meV per atom in nine of ten, but about one magnetic run in fifty ended in another state."}, "notes": ["The moments are spins alone, and a site's is that within a sphere whose radius is about 0.4 of its atom's shortest bond.", "A label such as Zr2 counts that element's sites, in the structure's order.", "r²SCAN puts the magnetic metals Cr, Fe and Co too low in energy beside many of their compounds, so one that has been made can seem unstable, most of all where that element is among its competing phases.", "Plain r²SCAN's moments in the antiferromagnetic metals that we tested were about right where the measured ones are large, but 1 to 2 μB too high where those are about 2 μB or less. Plain r²SCAN also gives moments, small or large, to many metals that have no magnetic order."], "caution": "Some of these results are doubtful; see the notes after them.", "values": {"magnetic_order": "antiferromagnetic", "kind_of_order_is_decided_in_this_method": true, "net_moment_μB_per_formula_unit": 0.0, "site_moments_μB": {"Zr2": [0.07, -0.07], "Co": [1.08, -1.08]}, "list_of_orders": [{"order": "the ground state's order (spins opposed in all of the Co–Co pairs at 3.69 Å and all at 5.35 Å)", "energy_meV_per_magnetic_atom": -27}, {"order": "spins opposed in all of the Co–Co pairs at 3.69 Å and half at 5.35 Å", "energy_meV_per_magnetic_atom": -16.4}, {"order": "spins opposed in all of the Co–Co pairs at 3.69 Å and none at 5.35 Å (0.8 μB on Co)", "energy_meV_per_magnetic_atom": -9.7}, {"order": "no moments", "energy_meV_per_magnetic_atom": 0}]}, "structure": {"cell": {"a": 5.346, "b": 3.709, "c": 7.59, "beta": 109.58}, "sites": [["Zr", "2e", 0.1948, 0.25, 0.415], ["Zr", "2e", 0.7332, 0.25, 0.9397], ["Co", "2e", 0.1271, 0.25, 0.7906], ["As", "2e", 0.6313, 0.25, 0.2902]], "relaxed_in": "r²SCAN", "starting_structure": "a calculated one, made by putting other elements into a structure from the Materials Project or the Crystallography Open Database and relaxing it with the learned potential PET-OMat"}, "ground_state": {"method": "r²SCAN", "program": "dft", "energy_above_hull_meV_per_atom": 22}, "notes_on_the_results": {"notes": ["By their coarse meshes of k-points, the list's energies can be several meV off.", "Spins are opposed in all of the Co–Co pairs at 3.71 Å and in half at 4.28 Å. The spins form (1 1 −2) layers 1.0 to 1.5 Å apart, two up and two down.", "This is the lowest state found from 13 collinear starts. The list's distances and energies, per Co, are from rougher runs with fewer k-points, on the structure relaxed from parallel spins. With the two compared states relaxed and with the full k-points, this state lies 33 meV per Co below the state without moments."]}}